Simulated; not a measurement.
{"title": "Diffusion of K through NiSi, by Si vacancies", "series": ["Guests in NiSi, on the Si site", "K in silicides, on a non-metal's site"], "method": "Plane-wave PAW DFT in our DFT code, in a neutral periodic cell of the ideal crystal, of fixed size, at 0 K, with no zero-point energy or spin–orbit coupling. The learned potential PET-MAD-S 1.6 proposed starting structures, and gives none of the values. r²SCAN relaxed them with quicker settings: a 2×2×2 k-mesh, a smearing of 0.2 eV, coarser grids, larger cores for a host's late metals, and plane waves that fade out around 390 eV. r²SCAN's energies are single points at those structures, on a 6×6×6 mesh (interpolated from a coarser one) with that cutoff at 510 eV and a search for lower electronic and magnetic states, and are extrapolated from a smearing of 0.1 eV to none. PBEsol, RPBE and optB86b-vdW gave single points on the coarse mesh, with spin only where r²SCAN has moments and with those structures stretched to each one's own lattice, and take r²SCAN's correction for the mesh.", "search": "The potential found 34 forms and tried 142 paths between them. r²SCAN then made 27 relaxations, screened the saddles that could matter by single points, and made 24 climbing-image elastic bands, from bent starts. No saddle's vibrations were calculated. The search allows one vacancy, within 4.8 Å of the guest, and at most one host atom on a wrong site, so it leaves out clusters of vacancies. This is diffusion through the perfect lattice, while in a real film grain boundaries are often much faster.", "definitions": "The migration barrier is the highest saddle of the lowest path found on which the guest can travel without end, over the defect's lowest form. The pair has to travel as a whole, so the vacancy must also get round the guest, or leave it and come back. A binding energy is positive where the two attract. The activation energies are the highest saddle over the lone guest on its site, with and without the cost of making the vacancy, and hold at low temperature while few guests are paired. But where a vacancy costs less than the binding energy, most guests on these sites are paired in equilibrium, so the one with equilibrium vacancies counts from the pair, and equals the migration barrier. Clusters aren't allowed for. A guest that prefers another sort of site has to pay that difference too. A removed host atom goes to a reservoir at either of two limits. Each is where the host meets that pure element (face-centred cubic Ni; diamond-cubic Si) or, if that comes first, where the other element's vacancies cost nothing. Each method has its own limits, which are named as in r²SCAN. These are outer bounds, which ignore antisites, the host's other compounds and any that the guest would form. A relaxation volume is by how much the defect would swell the crystal at a fixed shape (which the bulk modulus also assumes), and directions are on the conventional cell's three axes.", "known_errors": "Against measurements, the main method's activation energies with equilibrium vacancies, taken at a pure element's chemical potential or midway between the two and not at these records' narrower limits, were 51% off on average (2.25 eV, and at worst 101% too high, for Mo in MoSi₂) for 10 cases in TiC, ZrC, NbC, NiAl, MoSi₂, TiSi₂, CoSi₂ and TiN, and 9 were too high. That misses our mark for the values. The other functionals erred alike. The cell's size and the search's limits explain a part. The rest, which wasn't tested, is probably that real samples are off stoichiometry, and diffuse by clusters of defects or along boundaries. So diffusion in a real film may be many decades faster. The barrier wasn't checked apart from the other terms. In tests, a final mesh 1.6 times as dense moved 9 barriers by 0.01 eV on average (0.4% of their size, and 0.03 eV at most), and 21 vacancies' formation energies by 0.03 eV on average (1.4% of their size, and 0.13 eV at most). Cells of twice the size moved 14 barriers by 0.09 eV on average (3.0% of their size, and 0.39 eV at most), and 12 vacancies' formation energies by 0.07 eV on average (2.3% of their size, and 0.29 eV at most). VASP in our DFT code's place moved 7 barriers by 0.01 eV on average (0.3% of their size, and 0.02 eV at most), and 4 vacancies' formation energies by 0.01 eV on average (0.3% of their size, and 0.02 eV at most). The search can miss a lower path or form. Of 53 routes that a test searched again, twice as hard and with other potentials, 4 ended with a saddle or a resting form over 0.1 eV lower, and 2 with one that much higher, by up to 23% of the barrier. Binding energies are less sure in proportion. The denser mesh moved 7 of them by 0.03 eV on average (9% of their size, and 0.06 eV at most), and the larger cells moved 10 by 0.04 eV (10%, and 0.14 eV at most).", "doubts": ["Some of these results are doubtful; see the notes after them."], "host": {"name": "NiSi", "structure": "MnP type", "space_group": "Pnma (62)", "r²SCAN lattice constants, Å": [5.113, 3.343, 5.57], "r²SCAN bulk modulus, GPa": 182, "supercell": "96 sites, at least 11.14 Å from their images", "formation energy, eV per atom": {"r²SCAN": -0.47, "PBEsol": -0.59, "RPBE": -0.46, "optB86b-vdW": -0.49}, "r²SCAN mean Bader charges, e": {"Ni": -0.53, "Si": 0.53}, "r²SCAN chemical potentials, in eV from the pure elements'": {"Ni-rich": {"Ni": 0.0, "Si": -0.95}, "Si-rich": {"Ni": -0.95, "Si": 0.0}}}, "values": {"migration barrier, eV": {"r²SCAN": 1.09, "PBEsol": 1.19, "RPBE": 1.07, "optB86b-vdW": 1.01}, "vacancy's formation energy, eV": {"against pure Si": {"r²SCAN": 1.65, "PBEsol": 2.08, "RPBE": 1.49, "optB86b-vdW": 1.74}, "Ni-rich": {"r²SCAN": 0.7, "PBEsol": 0.9, "RPBE": 0.56, "optB86b-vdW": 0.76}, "Si-rich": {"r²SCAN": 1.65, "PBEsol": 2.08, "RPBE": 1.49, "optB86b-vdW": 1.74}}, "activation energy with equilibrium vacancies, eV": {"Ni-rich": {"r²SCAN": 1.09, "PBEsol": 1.19, "RPBE": 1.07, "optB86b-vdW": 1.01}, "Si-rich": {"r²SCAN": 1.83, "PBEsol": 2.36, "RPBE": 1.66, "optB86b-vdW": 2.0}}, "binding energy of the lowest pair, eV": {"r²SCAN": 0.92, "PBEsol": 0.91, "RPBE": 0.9, "optB86b-vdW": 0.75}, "activation energy at a fixed concentration of vacancies, eV": {"r²SCAN": 0.18, "PBEsol": 0.27, "RPBE": 0.17, "optB86b-vdW": 0.26}, "r²SCAN binding energy of a pair 4.51 Å apart, partly with the quicker settings, eV": 0.12, "the path's highest hop that moves the guest": {"in which": "the guest moves 1.4 Å", "its top over the lowest pair, eV": {"r²SCAN": 0.39, "PBEsol": 0.34, "RPBE": 0.35, "optB86b-vdW": 0.3}}, "directions": "That barrier is for travel along [0 1 0] or any equivalent. A vacancy that goes further than 4.8 Å from the guest wasn't tried, and might open more directions at that barrier.", "migration barrier in all three dimensions (an upper bound), eV": {"r²SCAN": 2.22, "PBEsol": 2.3, "RPBE": 2.12, "optB86b-vdW": 2.08}, "agreement": "r²SCAN, PBEsol, RPBE and optB86b-vdW put the migration barrier from 1.01 to 1.19 eV, a spread of 17% of r²SCAN's value."}, "rates": {"about": "Each is log₁₀ of a rate in s⁻¹, as ν exp(−E/kT) with that functional's energy. ν is 3.3 THz, the frequency in a sine-shaped well of the limiting hop's r²SCAN height, length and mass. That leaves out the entropy and the number of equivalent hops, which can add two or more decades, and an error of 0.1 eV is 0.75 decades at 400 °C.", "one pair's passages over the highest saddle": {"100 °C": {"r²SCAN": -2.2, "PBEsol": -3.5, "RPBE": -1.9, "optB86b-vdW": -1.1}, "400 °C": {"r²SCAN": 4.3, "PBEsol": 3.6, "RPBE": 4.5, "optB86b-vdW": 5.0}, "800 °C": {"r²SCAN": 7.4, "PBEsol": 6.9, "RPBE": 7.5, "optB86b-vdW": 7.8}}}, "the lowest form, in r²SCAN": {"form": "The guest lies off the sites, 1.36 Å from the nearest. Empty or shared sites: Si (1.4 Å from the guest), Si (1.4 Å from the guest), Ni (1.5 Å from the guest). An atom of Ni (3.0 Å from the guest) lies off the sites, 2.12 Å from an atom of Si.", "guest's nearest atoms' distances, Å": {"Ni": [2.64, 2.83, 2.88, 3.03, 3.11, 3.12, 3.19, 3.23], "Si": [2.81, 2.91, 2.94, 3.18, 3.21]}, "guest's Bader charge, e": 0.64, "guest's Bader volume, Å³": 14.8, "guest's moment, μB": 0.0, "relaxation volume, Å³": 12.3, "atoms around the guest (x y z from it, Å)": "Ni 0.14 -1.14 -2.38; Si 1.10 2.59 0.09; Ni 2.60 0.88 0.69; Ni -2.70 0.66 0.73; Si -1.65 -1.29 2.02; Si -0.83 -2.67 -0.92; Ni -1.19 0.69 2.70; Ni -2.51 -1.09 -1.48; Ni -0.07 -2.81 1.35; Si 1.44 0.73 2.74; Ni 2.65 -0.98 -1.48; Si 1.64 0.66 -2.68; Ni 0.18 2.44 -2.12; Si -1.56 2.56 1.79"}, "the highest saddle, in r²SCAN": {"on a hop in which": "an atom of Si moves 1.53 Å and an atom of Ni moves 1.03 Å", "guest's nearest atoms' distances, Å": {"Ni": [2.55, 2.61, 2.68, 2.7, 2.81, 2.83], "Si": [2.82, 2.95, 3.08, 3.14, 3.16]}, "guest's Bader charge, e": 0.59, "guest's Bader volume, Å³": 13.5, "guest's moment, μB": 0.0, "relaxation volume, Å³": 10.4, "atoms around the guest (x y z from it, Å)": "Ni 0.84 1.72 -1.68; Ni -2.09 -0.19 1.55; Ni 0.90 -2.03 -1.50; Ni -1.91 1.72 -0.82; Ni 1.14 -0.54 2.51; Si 1.84 -1.97 0.85; Ni -1.88 -1.96 -0.76; Si 1.92 1.41 1.75; Si 2.33 -0.14 -2.01; Si -0.13 3.13 -0.17; Si -0.91 1.39 2.69; Si -0.89 -1.76 2.69; Si -2.71 -0.15 -1.95; Si -0.19 -3.43 -0.12; Si -0.94 1.51 -2.97"}, "path": {"about": "Energies here are r²SCAN's with the quicker settings, over form A, which is the lowest with the final ones. These hops can be repeated without end, and each round advances the guest by 1.67 Å along [0 1 0] on average.", "forms": {"A": {"energy, eV": 0.0, "form": "The guest lies off the sites, 1.36 Å from the nearest. Empty or shared sites: Si (1.4 Å from the guest), Si (1.4 Å from the guest), Ni (1.5 Å from the guest). An atom of Ni (3.0 Å from the guest) lies off the sites, 2.12 Å from an atom of Si."}, "B": {"energy, eV": 0.37, "form": "The guest is on a site of Si, 0.63 Å from its centre. Empty site: Si (2.0 Å from the guest)."}, "C": {"energy, eV": 0.29, "form": "The guest lies off the sites, 1.38 Å from the nearest. Empty or shared sites: Si (1.4 Å from the guest), Si (1.4 Å from the guest), Ni (1.4 Å from the guest). An atom of Ni (3.2 Å from the guest) lies off the sites, 2.13 Å from an atom of Si."}, "D": {"energy, eV": 0.94, "form": "The guest is on a site of Si, 0.68 Å from its centre. Empty or shared sites: Ni (1.9 Å from the guest), Si (2.0 Å from the guest), Si (3.9 Å from the guest). An atom of Si (3.0 Å from the guest) lies off the sites, 2.22 Å from an atom of Ni. An atom of Ni (3.0 Å from the guest) lies off the sites, 2.22 Å from an atom of Si."}, "E": {"energy, eV": 0.8, "form": "The guest is on a site of Si, 0.03 Å from its centre. Empty site: Si (4.5 Å from the guest)."}}, "hops": [{"from": "A", "to": "B", "in which": "an atom of Ni moves 1.47 Å", "top, eV": 0.51}, {"from": "B", "to": "C", "in which": "an atom of Ni moves 2.09 Å", "top, eV": 1.03}, {"from": "C", "to": "D", "in which": "an atom of Si moves 1.62 Å and an atom of Ni moves 1.02 Å", "top, eV": 1.03}, {"from": "D", "to": "E", "in which": "an atom of Si moves 1.53 Å and an atom of Ni moves 1.03 Å", "top, eV": 1.1}, {"from": "E", "to": "D", "in which": "an atom of Si moves 1.53 Å and an atom of Ni moves 1.03 Å", "top, eV": 1.1}, {"from": "D", "to": "C", "in which": "an atom of Si moves 1.62 Å and an atom of Ni moves 1.02 Å", "top, eV": 1.03}, {"from": "C", "to": "B", "in which": "an atom of Ni moves 2.09 Å", "top, eV": 1.03}, {"from": "B", "to": "B", "in which": "the guest moves 1.4 Å", "top, eV": 0.42}, {"from": "B", "to": "A", "in which": "an atom of Ni moves 1.47 Å", "top, eV": 0.51}]}, "notes_on_the_results": {"doubts": ["A host atom's hop limits the path, and atoms can take wrong sites well under its top. Cycles with two host atoms on wrong sites weren't tried, so the barrier is an upper bound.", "The host's atoms are arranged otherwise in the lowest pair than round the lone vacancy. The other methods take r²SCAN's choice for each, which may itself make their binding energies differ."]}, "run_times": ["r²SCAN relaxation of the perfect supercell, in our DFT code (96 atoms): 26 s on 16 vCPUs (AMD EPYC).", "r²SCAN single points at the full cutoff, on the fine mesh with a search for lower electronic states, and on the coarse mesh, in our DFT code, 2 runs (95 to 96 atoms): 748 to 934 s each on 16 vCPUs (AMD EPYC).", "single points in PBEsol, RPBE, optB86b-vdW, in our DFT code, 2 runs (95 to 96 atoms): 66 to 81 s each on 8 vCPUs (AMD EPYC).", "relaxations of a reference crystal or molecule in each functional, in our DFT code, 8 runs (1 to 8 atoms): 6 to 66 s each on 8 vCPUs (AMD EPYC).", "a search for forms and paths with the learned potential PET-MAD-S 1.6, which only proposes structures (95 atoms): 1,770 s on 8 vCPUs (Intel Xeon).", "a stretch of the search for the lowest path, which is many r²SCAN relaxations and elastic bands, in our DFT code (95 atoms): 341 s on one H100.", "r²SCAN single points at the full cutoff, on the fine mesh with a search for lower electronic states, and on the coarse mesh, in our DFT code, 9 runs (95 to 96 atoms): 35 to 45 s each on one H100.", "single points in PBEsol, RPBE, optB86b-vdW, in our DFT code, 2 runs (95 to 96 atoms): 10 to 37 s each on one H100.", "a search for single sites' forms with the learned potential PET-MAD-S 1.6, which only proposes structures, 2 runs (95 to 96 atoms): 55 to 268 s each on 4 vCPUs (Intel Xeon).", "r²SCAN relaxations of one site, in our DFT code, 2 runs (95 to 96 atoms): 48 to 129 s each on 8 vCPUs (AMD EPYC, Intel Xeon 6975P-C)."]}